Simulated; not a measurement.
{"title": "Diffusion of Na through Ti₂AlC, by Al vacancies", "series": ["Guests in Ti₂AlC, on the Al site", "Na in conducting carbides, on a metal's site"], "method": "Plane-wave PAW DFT in our DFT code, in a neutral periodic cell of the ideal crystal, of fixed size, at 0 K, with no zero-point energy or spin–orbit coupling. The learned potential PET-OMat-S 1.0 proposed starting structures, and gives none of the values. r²SCAN relaxed them with quicker settings: a 2×2×2 k-mesh, a smearing of 0.2 eV, coarser grids, larger cores for a host's late metals, and plane waves that fade out around 390 eV. r²SCAN's energies are single points at those structures, on a 6×6×5 mesh (interpolated from a coarser one) with that cutoff at 390 eV and a search for lower electronic and magnetic states, and are extrapolated from a smearing of 0.1 eV to none. PBEsol, RPBE and optB86b-vdW gave single points on the coarse mesh, with spin only where r²SCAN has moments and with those structures stretched to each one's own lattice, and take r²SCAN's correction for the mesh.", "search": "The potential found 9 forms and tried 35 paths between them. r²SCAN then made 5 relaxations, screened the saddles that could matter by single points, and made 4 climbing-image elastic bands, from bent starts. No saddle's vibrations were calculated. The search allows one vacancy, within 6.1 Å of the guest, and at most one host atom on a wrong site, so it leaves out clusters of vacancies. This is diffusion through the perfect lattice, while in a real film grain boundaries are often much faster.", "definitions": "The migration barrier is the highest saddle of the lowest path found on which the guest can travel without end, over the defect's lowest form. The pair has to travel as a whole, so the vacancy must also get round the guest, or leave it and come back. A binding energy is positive where the two attract. The activation energies are the highest saddle over the lone guest on its site, with and without the cost of making the vacancy, and hold at low temperature while few guests are paired. But where a vacancy costs less than the binding energy, most guests on these sites are paired in equilibrium, so the one with equilibrium vacancies counts from the pair, and equals the migration barrier. Clusters aren't allowed for. A guest that prefers another sort of site has to pay that difference too. A removed host atom joins its own pure element (hexagonal close-packed Ti; face-centred cubic Al; diamond), so energies for different sites aren't for one equilibrium. A relaxation volume is by how much the defect would swell the crystal at a fixed shape (which the bulk modulus also assumes), and directions are on the conventional cell's three axes.", "known_errors": "Against measurements, the main method's activation energies with equilibrium vacancies, taken at a pure element's chemical potential or midway between the two and not at these records' narrower limits, were 51% off on average (2.25 eV, and at worst 101% too high, for Mo in MoSi₂) for 10 cases in TiC, ZrC, NbC, NiAl, MoSi₂, TiSi₂, CoSi₂ and TiN, and 9 were too high. That misses our mark for the values. The other functionals erred alike. The cell's size and the search's limits explain a part. The rest, which wasn't tested, is probably that real samples are off stoichiometry, and diffuse by clusters of defects or along boundaries. So diffusion in a real film may be many decades faster. The barrier wasn't checked apart from the other terms. In tests, a final mesh 1.6 times as dense moved 9 barriers by 0.01 eV on average (0.4% of their size, and 0.03 eV at most), and 21 vacancies' formation energies by 0.03 eV on average (1.4% of their size, and 0.13 eV at most). Cells of twice the size moved 14 barriers by 0.09 eV on average (3.0% of their size, and 0.39 eV at most), and 12 vacancies' formation energies by 0.07 eV on average (2.3% of their size, and 0.29 eV at most). VASP in our DFT code's place moved 7 barriers by 0.01 eV on average (0.3% of their size, and 0.02 eV at most), and 4 vacancies' formation energies by 0.01 eV on average (0.3% of their size, and 0.02 eV at most). The search can miss a lower path or form. Of 53 routes that a test searched again, twice as hard and with other potentials, 4 ended with a saddle or a resting form over 0.1 eV lower, and 2 with one that much higher, by up to 23% of the barrier. Binding energies are less sure in proportion. The denser mesh moved 7 of them by 0.03 eV on average (9% of their size, and 0.06 eV at most), and the larger cells moved 10 by 0.04 eV (10%, and 0.14 eV at most).", "doubts": ["Some of these results are doubtful; see the notes after them."], "host": {"name": "Ti₂AlC", "structure": "layered MAX phase", "space_group": "P6_3/mmc (194)", "r²SCAN lattice constants, Å": [3.055, 3.055, 13.717], "r²SCAN bulk modulus, GPa": 147, "supercell": "128 sites, at least 12.22 Å from their images", "formation energy, eV per atom": {"r²SCAN": -0.83, "PBEsol": -0.77, "RPBE": -0.74, "optB86b-vdW": -0.77}, "r²SCAN mean Bader charges, e": {"Ti": 1.45, "Al": -0.82, "C": -2.07}}, "values": {"migration barrier, eV": {"r²SCAN": 0.85, "PBEsol": 0.83, "RPBE": 0.77, "optB86b-vdW": 0.77}, "vacancy's formation energy, eV": {"against pure Al": {"r²SCAN": 3.05, "PBEsol": 3.01, "RPBE": 2.76, "optB86b-vdW": 3.0}}, "activation energy with equilibrium vacancies, eV": {"against pure Al": {"r²SCAN": 3.79, "PBEsol": 3.73, "RPBE": 3.46, "optB86b-vdW": 3.71}}, "binding energy of the lowest pair, eV": {"r²SCAN": 0.1, "PBEsol": 0.11, "RPBE": 0.07, "optB86b-vdW": 0.05}, "activation energy at a fixed concentration of vacancies, eV": {"r²SCAN": 0.75, "PBEsol": 0.72, "RPBE": 0.7, "optB86b-vdW": 0.71}, "r²SCAN binding energy of a pair 5.29 Å apart, partly with the quicker settings, eV": 0.0, "the path's highest hop that moves the guest": {"in which": "the guest moves 2.9 Å", "its top over the lowest pair, eV": {"r²SCAN": 0.39, "PBEsol": 0.4, "RPBE": 0.38, "optB86b-vdW": 0.4}}, "directions": "That barrier is for travel within the (0 0 1) plane or any equivalent. No way in all three dimensions was established. A vacancy that goes further than 6.1 Å from the guest wasn't tried, and might open more directions at that barrier.", "agreement": "r²SCAN, PBEsol, RPBE and optB86b-vdW put the migration barrier from 0.77 to 0.85 eV, a spread of 9% of r²SCAN's value."}, "rates": {"about": "Each is log₁₀ of a rate in s⁻¹, as ν exp(−E/kT) with that functional's energy. ν is 3.8 THz, the frequency in a sine-shaped well of the limiting hop's r²SCAN height, length and mass. That leaves out the entropy and the number of equivalent hops, which can add two or more decades, and an error of 0.1 eV is 0.75 decades at 400 °C.", "one pair's passages over the highest saddle": {"100 °C": {"r²SCAN": 1.1, "PBEsol": 1.4, "RPBE": 2.2, "optB86b-vdW": 2.2}, "400 °C": {"r²SCAN": 6.2, "PBEsol": 6.4, "RPBE": 6.8, "optB86b-vdW": 6.8}, "800 °C": {"r²SCAN": 8.6, "PBEsol": 8.7, "RPBE": 9.0, "optB86b-vdW": 9.0}}}, "the lowest form, in r²SCAN": {"form": "The guest is on a site of Al, 0.08 Å from its centre. Empty site: Al (3.0 Å from the guest).", "guest's nearest atoms' distances, Å": {"Ti": [2.91, 2.91, 2.95, 2.95, 2.99, 2.99], "Al": [3.12, 3.15, 3.15, 3.18, 3.19]}, "guest's Bader charge, e": 0.68, "guest's Bader volume, Å³": 8.8, "guest's moment, μB": 0.12, "relaxation volume, Å³": 7.6, "atoms around the guest (x y z from it, Å)": "Ti 1.54 -0.80 -2.34; Ti 1.54 -0.79 2.34; Ti -1.61 -0.84 -2.32; Ti -1.61 -0.83 2.32; Ti -0.04 1.88 -2.32; Ti -0.04 1.88 2.32; Al -1.69 -2.62 0.00; Al -3.15 0.06 0.00; Al 1.49 2.77 0.00; Al -1.57 2.77 0.00; Al 3.19 0.12 0.00"}, "the highest saddle, in r²SCAN": {"on a hop in which": "an atom of Al moves 3.1 Å", "that atom's nearest atoms' distances, Å": {"Al": [2.59, 2.97], "Ti": [2.69, 2.7, 3.05, 3.06, 3.07, 3.07]}, "guest's nearest atoms' distances, Å": {"Ti": [2.89, 2.89, 2.95, 2.95, 3.01, 3.01], "Al": [3.11, 3.17, 3.17, 3.18, 3.23, 3.7]}, "guest's moment, μB": 0.13, "relaxation volume, Å³": 9.7, "atoms around the guest (x y z from it, Å)": "Ti 1.54 -0.78 -2.32; Ti 1.54 -0.78 2.32; Ti -1.65 -0.79 2.31; Ti -1.65 -0.79 -2.31; Ti -0.07 1.93 2.32; Ti -0.07 1.92 -2.32; Al -1.75 -2.57 0.00; Al 3.14 0.42 0.00; Al 1.44 2.83 0.00; Al -3.17 0.12 0.00; Al -1.62 2.79 0.00"}, "path": {"about": "Energies here are r²SCAN's with the quicker settings, over form A, which is the lowest with the final ones. These hops can be repeated without end, and each round advances the guest by 2.65 Å along [1 -1 0] on average.", "forms": {"A": {"energy, eV": 0.0, "form": "The guest is on a site of Al, 0.08 Å from its centre. Empty site: Al (3.0 Å from the guest)."}, "B": {"energy, eV": 0.1, "form": "The guest is on a site of Al, 0.02 Å from its centre. Empty site: Al (5.3 Å from the guest)."}, "C": {"energy, eV": 0.11, "form": "The guest is on a site of Al, 0.01 Å from its centre. Empty site: Al (5.3 Å from the guest)."}}, "hops": [{"from": "A", "to": "B", "in which": "an atom of Al moves 3.18 Å", "top, eV": 0.83}, {"from": "B", "to": "A", "in which": "an atom of Al moves 3.18 Å", "top, eV": 0.83}, {"from": "A", "to": "C", "in which": "an atom of Al moves 3.1 Å", "top, eV": 0.77}, {"from": "C", "to": "A", "in which": "an atom of Al moves 3.1 Å", "top, eV": 0.77}, {"from": "A", "to": "A", "in which": "the guest moves 2.9 Å", "top, eV": 0.44}]}, "notes_on_the_results": {"doubts": ["The final run for the lowest pair fell 0.17 eV into another electronic or magnetic state, and the atoms weren't relaxed again.", "The final run for the highest saddle fell 0.11 eV into another electronic or magnetic state, and the atoms weren't relaxed again.", "The final run for another saddle fell 0.15 eV into another electronic or magnetic state, and the atoms weren't relaxed again.", "The final run for the lone guest fell 0.13 eV into another electronic or magnetic state, and the atoms weren't relaxed again."]}, "run_times": ["r²SCAN relaxation of the perfect supercell, in our DFT code (128 atoms): 74 s on 16 vCPUs (AMD EPYC).", "r²SCAN single points at the full cutoff, on the fine mesh with a search for lower electronic states, and on the coarse mesh, in our DFT code, 2 runs (127 to 128 atoms): 352 to 357 s each on 32 vCPUs (AMD EPYC).", "single points in PBEsol, RPBE, optB86b-vdW, in our DFT code, 2 runs (127 to 128 atoms): 167 to 175 s each on 8 vCPUs (AMD EPYC).", "relaxations of a reference crystal or molecule in each functional, in our DFT code, 10 runs (1 to 8 atoms): 4 to 49 s each on 8 vCPUs (AMD EPYC, Intel Xeon).", "a search for forms and paths with the learned potential PET-OMat-S 1.0, which only proposes structures (127 atoms): 363 s on 8 vCPUs (Intel Xeon).", "a stretch of the search for the lowest path, which is many r²SCAN relaxations and elastic bands, in our DFT code (127 atoms): 75 s on one H100.", "r²SCAN single points at the full cutoff, on the fine mesh with a search for lower electronic states, and on the coarse mesh, in our DFT code, 5 runs (127 to 128 atoms): 53 to 137 s each on one H100.", "single points in PBEsol, RPBE, optB86b-vdW, in our DFT code, 2 runs (127 to 128 atoms): 37 to 119 s each on one H100.", "a search for single sites' forms with the learned potential PET-OMat-S 1.0, which only proposes structures, 2 runs (127 to 128 atoms): 72 to 171 s each on 4 vCPUs (AMD EPYC, Intel Xeon).", "r²SCAN relaxations of one site, in our DFT code, 2 runs (127 to 128 atoms): 78 to 98 s each on 8 vCPUs (AMD EPYC)."]}